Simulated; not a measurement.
{"formula": "La2Ni3AgGa4", "space_group": "P-4m2", "property": "orbital make-up of the electronic states", "method": {"name": "r²SCAN, with Löwdin's projections of the states", "program": "our DFT code", "known_error": "In our tests on 61 crystals, our DFT code and VASP agreed within 0.05 eV on a centre and 1 point on a share nine times in ten, but another choice of orbitals often changes a share by 10 to 60% of itself, and typically moves a centre by 0.1 eV, or by 0.3 for an early metal's d and 0.7 for a metal's p."}, "notes": ["Our DFT code projects the states on free atoms' orbitals, made orthogonal by Löwdin's method, and our own script averages over energy, so counts and shares are approximate.", "A shell's centre is the mean energy of the middle 80% of its filled states, over all its element's atoms, and its marks are the means around their 10% and 90% points. Its count includes its share of the bonds, so a formally empty shell has one too.", "Energies are from the Fermi level, and states are counted down to −12 eV, or −17 for La 5d, Ga 4s and Ga 4p. A shell may have gaps between its marks, so its centre is a mean and needn't be a level. Weight in a distant band can pull a mark far out, and the centre too.", "Densities of states are of both spins, and are converged to about 5%, except beside narrow peaks and in dips. Those at the Fermi level are averaged over about 0.1 eV, so beside a steep edge they take in its tail.", "The rest of the states lies in shells that aren't named, such as most elements' outer s, or in no orbital, as between the atoms. Most metals' empty p shells aren't projected on, so their neighbours' counts and shares take in part of that weight.", "The d shell of La is wide enough to take in part of the neighbours' states, so its weight in the filled states and at the Fermi level can be too high.", "The f shell of La is empty in the free atom, so its count is mixed in from other states, and its weight in the filled states and at the Fermi level depends much on the projection."], "structure": {"cell": {"a": 4.271, "c": 10.002}, "sites": [["La", "2g", 0, 0.5, 0.2574], ["Ni", "1a", 0, 0, 0], ["Ni", "2g", 0, 0.5, 0.6226], ["Ag", "1b", 0.5, 0.5, 0], ["Ga", "1c", 0.5, 0.5, 0.5], ["Ga", "1d", 0, 0, 0.5], ["Ga", "2g", 0, 0.5, 0.8619]], "relaxed_in": "r²SCAN", "starting_structure": "a calculated one from the Alexandria database"}, "values": {"filled_shells": {"La 5d": {"electrons_per_atom": 2.2, "centre_eV": -2.44, "lower_mark_eV": -6.8, "upper_mark_eV": -0.2}, "La 4f": {"electrons_per_atom": 0.2, "centre_eV": -1.56, "lower_mark_eV": -4.6, "upper_mark_eV": -0.2}, "Ni 3d": {"electrons_per_atom": 8.9, "centre_eV": -1.68, "lower_mark_eV": -2.6, "upper_mark_eV": -0.8}, "Ag 4d": {"electrons_per_atom": 9.7, "centre_eV": -5.45, "lower_mark_eV": -6.4, "upper_mark_eV": -4.4}, "Ga 4s": {"electrons_per_atom": 1.2, "centre_eV": -6.44, "lower_mark_eV": -8.3, "upper_mark_eV": -2.5}, "Ga 4p": {"electrons_per_atom": 2.3, "centre_eV": -2.59, "lower_mark_eV": -7.2, "upper_mark_eV": -0.3}}, "states_at_the_fermi_level_per_eV_per_atom": 0.73, "mean_states_per_eV_per_atom_in_ranges_from_the_fermi_level": {"−1.5 to 0 eV": 1.01, "−0.3 to 0 eV": 0.83, "0 to 0.3 eV": 0.67, "0 to 1.5 eV": 0.48}, "shares_at_the_fermi_level_percent": {"Ga 4p": 36, "Ni 3d": 26, "La 5d": 25, "Ga 4s": 3, "La 4f": 2, "Ag 4d": 1, "the rest": 7}, "states_at_the_fermi_level_per_eV_per_atom_of_its_element": {"La 5d": 0.9, "La 4f": 0.088, "Ni 3d": 0.64, "Ag 4d": 0.097, "Ga 4s": 0.048, "Ga 4p": 0.65}}, "ground_state": {"method": "r²SCAN", "program": "our DFT code", "energy_above_hull_meV_per_atom": 55, "magnetic_order": "none"}, "notes_on_the_results": {"notes": ["Within 1.5 eV of the Fermi level the density of states, per eV and atom and averaged over about 0.1 eV, is highest (3.03) at the lower end of that range. Within 1.5 eV of the Fermi level it is lowest (0.33) at +1.30 eV."]}, "run_times": {"this_property": ["Our DFT code, r²SCAN single point with density of states (10 atoms, 256 k-points, 1,575-point k-mesh for the density of states): 31 s on 16 vCPUs (AMD EPYC)."]}}